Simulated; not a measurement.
{"formula": "Pt2SnBi", "space_group": "Pmmn", "property": "relaxed structure and formation energy", "method": {"name": "r²SCAN", "program": "dft", "known_error": "On compounds other than oxides and halides in our tests, it missed measured formation enthalpies by 0.06 eV per atom and volumes by 1.6% on average. Its competing phases and elements may have used any of our builds. Put on one zero, their energies agreed within 0.13 meV per atom in nine of ten, but about one magnetic run in fifty ended in another state."}, "notes": ["A learned potential took the relaxation's first steps, and DFT finished it. No distortion of lower symmetry was looked for, except any that an order of spins or orbitals brings, so the crystal may be unstable against one.", "The values with spin–orbit coupling rest on a further run, with no atom moved. All the others leave it out. In our tests on four compounds of Pb, formation energies lay 0.12 eV per atom below measured enthalpies on average without the coupling, and 0.03 below with it.", "The hull is built from a list of measured and predicted phases of these elements, in the same method. Most of those were relaxed by a learned potential and then loosely by DFT, which in a few left the potential's cell as it was.", "In our tests the cohesive energies of 22 transition metals missed by 0.4 eV per atom on average, and a compound carries its elements' errors in proportion.", "Without spin–orbit coupling, which lowers free atoms of Tl, Pb, Bi and Po, the cohesive energy is too high.", "The states at the Fermi level are averaged over about 0.1 eV.", "The formation energy is relative to fcc Pt, grey Sn and rhombohedral Bi.", "r²SCAN puts grey tin, the reference for Sn, about 0.1 eV per atom too far below white tin, the metal (against the real difference in Mehl et al., arXiv:2010.07168). So a metal's formation energy can be about 0.1 eV too high for each Sn atom, as our fit to measured intermetallics also finds, with a wide scatter. That changes its energy above the hull only where elemental Sn is a competing phase."], "caution": "Some of these results are doubtful; see the notes after them.", "values": {"formation_energy_eV_per_atom": -0.439, "energy_above_hull_meV_per_atom": 3, "cohesive_energy_eV_per_atom": 4.67, "band_gap_eV": 0.0, "states_at_fermi_level_per_eV_per_atom": 0.42, "unenhanced_sommerfeld_coefficient_mJ_per_K2_per_mol_of_atoms": 0.98, "density_g_per_cm3": 13.76, "volume_Å3_per_atom": 21.66, "magnetic_order": "none", "formation_energy_with_spin_orbit_eV_per_atom": -0.366, "band_gap_with_spin_orbit_eV": 0.0, "states_at_fermi_level_with_spin_orbit_per_eV_per_atom": 0.41, "dimensions_of_bonding": 3, "is_polar": false, "nearest_neighbours_Å": {"Pt–Sn": 2.71, "Pt–Bi": 2.87}, "neighbours": {"Pt": "3 Sn (1 at 2.71 and 2 at 2.75 Å), 2 Pt at 2.74 and 2.80 Å and 3 Bi (2 at 2.87 and 1 at 2.95 Å)", "Sn": "6 Pt (2 at 2.71 and 4 at 2.75 Å)", "Bi": "6 Pt (4 at 2.87 and 2 at 2.95 Å)"}, "shortest_distances_of_other_pairs_Å": {"Sn–Sn": 3.67, "Bi–Bi": 3.68, "Sn–Bi": 3.75}, "lowest_mixture_of_other_formulas": [{"formula": "PtBi", "space_group": "P6_3/mmc", "share_of_atoms": 0.5, "formation_energy_eV_per_atom": -0.277, "structure_is_from": "the Materials Project"}, {"formula": "PtSn", "space_group": "P6_3/mmc", "share_of_atoms": 0.5, "formation_energy_eV_per_atom": -0.607, "structure_is_from": "the Materials Project"}], "energy_above_that_mixture_meV_per_atom": 3}, "structure": {"origin_choice": 2, "cell": {"a": 4.193, "b": 5.534, "c": 7.469}, "sites": [["Pt", "4e", 0.25, 0.5026, 0.2324], ["Sn", "2a", 0.25, 0.25, 0.9209], ["Bi", "2b", 0.25, 0.75, 0.5823]], "relaxed_in": "r²SCAN", "before_relaxation": {"source": "a guess, made by putting other elements into another crystal's structure, and relaxing or resizing it with learned potentials", "space_group": "Pmmn", "origin_choice": 2, "cell": {"a": 4.256, "b": 5.502, "c": 7.416}, "sites": [["Pt", "4e", 0.25, 0.5023, 0.2328], ["Sn", "2a", 0.25, 0.25, 0.9173], ["Bi", "2b", 0.25, 0.75, 0.5858]]}}, "notes_on_the_results": {"notes": ["Learned potentials relaxed some other structures of this formula and put them higher, and DFT didn't calculate them, so one may still be lower. The nearest is in space group P-6m2, and is estimated to lie about 25 meV per atom higher.", "The relaxed crystal is itself among the listed phases, one built by analogy with a form of Pd₂SnBi.", "No lower state came from starting with parallel spins."]}, "run_times": {"relaxation_and_ground_state": ["The learned potential PET-MAD, first guess at the structure, which DFT may not use (8 atoms): 19 s on 4 vCPUs (AMD EPYC).", "r²SCAN single point, 5 runs (8 atoms): from 11 s (200 k-points, light settings) to 20 s (504 k-points) on 4 vCPUs (AMD EPYC), summing to 75 s.", "r²SCAN relaxation, 2 runs (8 atoms, 5 steps): 8 s (224 k-points) and 12 s (504 k-points) on 16 vCPUs (AMD EPYC).", "r²SCAN single point with band energies (8 atoms, 280 k-points, bands at 240 k-points): 11 s on 16 vCPUs (AMD EPYC).", "r²SCAN single point with density of states (8 atoms, 120 k-points, 960-point k-mesh for the density of states): 24 s on 4 vCPUs (AMD EPYC).", "r²SCAN+SOC single point with density of states (8 atoms, 120 k-points, 960-point k-mesh for the density of states): 26 s on 16 vCPUs (AMD EPYC).", "Together these used 23 vCPU-minutes."]}}